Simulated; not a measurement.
{"formula": "Sr2MgWO6", "space_group": "I4/m", "property": "point defect", "of": {"defect": "F on O's site", "site": ["O", "8h", 0.2238, 0.2946, 0]}, "method": {"name": "HSE06 supercell at one k-point, with the atoms held where r²SCAN left them after a search in PBEsol, and corrected for its size", "program": "VASP 6.6.1, with our DFT code for the band gap and the permittivities, and pydefect 0.10.1 for the correction", "known_error": "Twenty donors' levels were 0.13 eV from measured ones on average, but the eight deeper than 0.1 eV were 0.3 off and the worst 1.2."}, "notes": ["Charges from +1 to −1 were calculated, in a supercell of 60 atoms whose images lie 9.7 Å apart. There, at one mean-value k-point, away from Γ, VASP relaxed eleven defect structures with PBEsol, and then, with r²SCAN, the best at each charge that the defect held. A relaxation stops, often at its first step in the second functional, once it is predicted to gain under 4 meV more in the first or 8 meV in the second, and that gain is counted. One that runs out of steps may have up to 50 meV left. The size correction (after Kumagai and Oba) uses a static permittivity of 19 to 22 by axis. Of two sites it is on the one that is lowest at a charge of +1, by 0.04 eV in PBEsol. Its other charges were started only there, and on another site its levels may differ.", "Only the nearest neighbours are listed, so longer bonds may be left out.", "In such a compound of W, HSE06's gap may be too wide as well as too narrow, and the levels' depths err with it.", "The remaining notes are on the crystal's structure and ground state.", "In a wide-gap oxide of Ti, V, Nb, Ta, Mo or W, the gap in r²SCAN is typically 0 to 15% below the measured edge of absorption, by our tests."], "caution": "Some of these results are doubtful; see the notes after them.", "values": {"host_band_gap_eV": 4.46, "stable_charges": [1, 0], "further_charges_may_be_stable": true, "transition_levels": [{"charges": "+1/0", "above_valence_band_eV": 3.96, "below_conduction_band_eV": 0.5}]}, "structure": {"cell": {"a": 5.57, "c": 7.971}, "sites": [["Sr", "4d", 0, 0.5, 0.25], ["Mg", "2a", 0, 0, 0], ["W", "2b", 0, 0, 0.5], ["O", "4e", 0, 0, 0.259], ["O", "8h", 0.2238, 0.2946, 0]], "relaxed_in": "r²SCAN", "starting_structure": "a calculated one from the Materials Project"}, "ground_state": {"method": "r²SCAN", "program": "our DFT code", "energy_above_hull_meV_per_atom": 0, "magnetic_order": "none"}, "notes_on_the_results": {"notes": ["VASP then ran HSE06 on three of the defect's structures and on the perfect cell, with the atoms held. Those are the states that were stable in r²SCAN or might become so, and the hybrid hasn't tested any other charge. The valence-band top is the perfect cell's highest level, moved by r²SCAN's step from its k-point to the true top, and the gap of 4.5 eV is HSE06's by our DFT code. These values leave out spin–orbit coupling, which narrows the ground state's gap by 0.02 eV.", "As the Fermi level rises through the gap, the defect's charge goes from +1 to 0. (+1/0) lies 3.96 eV above the valence-band top and 0.50 eV below the conduction-band bottom. No negative state was found to be stable in the gap (but no starting structure put a second electron into the first one's distortion).", "Counting from the valence-band top, the study from r²SCAN's energies, in the same gap, has (+1/0) at 3.67 eV. That study's energy at a charge of 0 isn't plain r²SCAN's, whose self-interaction tends to spread a carrier. The trapped electron's energy is taken from its orbital, as calculated in the same structure without that carrier.", "At a charge of +1, it has 1 Mg at 2.04 Å, 1 W at 2.20 Å and 2 Sr at 2.63 Å, where O had 1 W at 1.92 Å, 1 Mg at 2.06 Å and 2 Sr at 2.61 Å. At a charge of 0, with one unpaired electron and 76% of the atoms' spin on one W, it has 1 Mg at 2.01 Å, 1 W at 2.19 Å and 2 Sr at 2.59 Å, where O had 1 W at 1.92 Å, 1 Mg at 2.06 Å and 2 Sr at 2.61 Å.", "With self-interaction taken out, the study in r²SCAN traps an electron 0.79 eV from the conduction-band bottom, at a charge of 0. Methods can differ by half an eV or more on such a carrier, even on one structure.", "At a charge of −1 the extra electrons spread widely from each of the search's usual starting structures that settled in PBEsol, whose conduction band lies too low. A DX centre isn't ruled out."]}, "run_times": {"this_property": ["Our DFT code, HSE06 single point with band energies (10 atoms, 4×4×4 k-mesh, bands at 5 k-points): 20 s on 16 vCPUs (AMD EPYC).", "Our DFT code, r²SCAN single point with band energies (10 atoms, 6×6×6 k-mesh, bands at 4 k-points): 6 s on 4 vCPUs (AMD EPYC).", "Our DFT code, r²SCAN DFPT Γ-point phonons, permittivity and Born charges with their ground state (10 atoms, 4×4×4 k-mesh, further k-points of its own for the field's response): 9 s on 16 vCPUs (AMD EPYC).", "pydefect, finite-size charge corrections, 14 runs: 2 to 3 s each on 4 vCPUs, summing to 35 s.", "Its runs, timed or not, include those on the perfect crystal, and the semilocal search for the defect's structures."]}}